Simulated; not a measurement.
{"formula": "KAgF4", "space_group": "I4/mcm", "property": "band gap", "method": {"name": "HSE06, without phonons or spin–orbit coupling, but for the values that name the coupling", "program": "dft", "known_error": "In our one test on a compound with trivalent Cu, Ag or Au, the mixed-valent AgO, HSE06's gap was a few tenths of an eV narrower than the measured one, though it often overstates other metals' gaps between d levels."}, "notes": ["If this gap lies between the filled and the empty d levels of Ag, excitations within that shell can absorb light far below it.", "Coordinates of k are in the reciprocal axes of the conventional cell."], "values": {"band_gap_eV": 3.86, "gap_type": "indirect", "valence_top_at": "zone-boundary point k = (0, 0, 1)", "conduction_bottom_at": "zone-boundary point k = (0.5, 0.5, 0)", "least_direct_gap_eV": 3.98, "least_direct_gap_at": "zone-boundary point k = (0.5, 0.5, 0)", "band_gap_with_spin_orbit_eV": 3.84}, "structure": {"cell": {"a": 5.821, "c": 11.643}, "sites": [["K", "4a", 0, 0, 0.25], ["Ag", "4d", 0, 0.5, 0], ["F", "16l", 0.1679, 0.6679, 0.1146]], "relaxed_in": "r²SCAN", "starting_structure": "a measured one from the Crystallography Open Database"}, "ground_state": {"method": "r²SCAN", "program": "dft", "energy_above_hull_meV_per_atom": 0, "band_gap_eV": 2.2, "magnetic_order": "none"}, "notes_on_the_results": {"notes": ["The gap with spin–orbit coupling is HSE06's, less the 0.02 eV that the coupling takes from the gap in r²SCAN on this structure.", "In hindsight, the test on AgO probably shows no error of HSE06's."]}, "run_times": {"this_property": ["HSE06 single point with band energies (12 atoms, 75 k-points, bands at 6 k-points): 21 s on 16 vCPUs (AMD EPYC).", "r²SCAN+SOC single point with band energies (12 atoms, 75 k-points, with a search for the band edges over many further k-points): 11 s on 16 vCPUs (AMD EPYC).", "Together these used 8.5 vCPU-minutes.", "Of these, the runs added for a study of the band edges with spin–orbit coupling (methods run: r²SCAN+SOC) used 2.9 vCPU-minutes.", "A calculation may also rest on runs that weren't added for it."]}}